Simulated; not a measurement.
{"formula": "SrGa12O19", "space_group": "P6_3mc", "property": "elastic stiffness", "method": {"name": "r²SCAN, from the stresses under strains of about 1% with the atoms relaxed, at 0 K", "program": "dft", "known_error": "In our tests of r²SCAN on semiconductors and insulators without moments, the bulk modulus was typically 6% from the measured one (167 crystals), and the shear modulus 4%, mostly too high (57)."}, "notes": ["The constants are the independent ones, in Voigt's notation, with x along a and y in the plane of a and b.", "The first three moduli are a polycrystal's, as Hill's means of Reuss's and Voigt's bounds, and they give the sound speeds and the Debye temperature. The hydrostatic bulk modulus is a single crystal's, in the limit of zero pressure. The minimum conductivity is Cahill's estimate of what vibrations alone would carry in the same solid fully disordered, at high temperature, and isn't the crystal's.", "An elastically stable crystal can still have unstable vibrations.", "The remaining notes are on the crystal's structure and ground state.", "The gap in r²SCAN is typically 20 to 30% too narrow, by our tests."], "structure": {"cell": {"a": 5.797, "c": 22.816}, "sites": [["Sr", "2b", "1/3", "2/3", -0.0005], ["Ga", "2a", 0, 0, 0.0074], ["Ga", "2a", 0, 0, 0.251], ["Ga", "2b", "1/3", "2/3", 0.2781], ["Ga", "2b", "1/3", "2/3", 0.4409], ["Ga", "2b", "1/3", "2/3", 0.5609], ["Ga", "2b", "1/3", "2/3", 0.7237], ["Ga", "6c", 0.1678, 0.8322, 0.8605], ["Ga", "6c", 0.1688, 0.8312, 0.1418], ["O", "2a", 0, 0, 0.1003], ["O", "2a", 0, 0, 0.3996], ["O", "2b", "1/3", "2/3", 0.1956], ["O", "2b", "1/3", "2/3", 0.8061], ["O", "6c", 0.1552, 0.8448, 0.698], ["O", "6c", 0.1557, 0.8443, 0.3029], ["O", "6c", 0.1821, 0.8179, 0.5014], ["O", "6c", 0.4955, 0.5045, 0.1009], ["O", "6c", 0.4956, 0.5044, 0.9011]], "relaxed_in": "r²SCAN", "starting_structure": "a calculated one from the Materials Project"}, "values": {"bulk_modulus_GPa": 189, "shear_modulus_GPa": 83.0, "young_modulus_GPa": 217, "poisson_ratio": 0.31, "elastically_stable": true, "elastic_constants_GPa": {"C11": 349, "C12": 178, "C13": 106, "C33": 260, "C44": 72.7}, "density_g_per_cm3": 6.14, "hydrostatic_bulk_modulus_GPa": 184, "bulk_modulus_bounds_GPa": [184, 193], "shear_modulus_bounds_GPa": [81.9, 84.0], "universal_anisotropy_index": 0.18, "bulk_over_shear_modulus": 2.27, "young_moduli_along_x_y_z_GPa": [246, 246, 218], "linear_compressibilities_along_x_y_z_per_TPa": [1.35, 1.35, 2.75], "longitudinal_sound_speed_km_per_s": 6.98, "transverse_sound_speed_km_per_s": 3.67, "mean_sound_speed_km_per_s": 4.11, "debye_temperature_K": 561, "minimum_lattice_thermal_conductivity_W_per_m_K": 1.7}, "ground_state": {"method": "r²SCAN", "program": "dft", "energy_above_hull_meV_per_atom": 0, "magnetic_order": "none"}, "run_times": {"this_property": ["r²SCAN relaxation in a fixed cell for the elastic constants, 3 runs (64 atoms, 50 k-points): from 2.0 min (2 steps) to 5.1 min (6 steps) on 4 vCPUs, summing to 11 min.", "r²SCAN relaxation in a fixed cell for the elastic constants (64 atoms, 50 k-points, 6 steps): 8 s on one H100 GPU.", "r²SCAN relaxation in a fixed cell for the elastic constants (64 atoms, 50 k-points, 6 steps): 3.2 min on 16 vCPUs (Intel Xeon).", "Together these used 94 vCPU-minutes and 8 s of an H100."]}}